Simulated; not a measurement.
{"material": "amorphous Al₀.₅Mg₀.₅O₀.₉₁N₀.₂₃ on monolayer WS₂", "family": "amorphous insulators on monolayer channels", "design": {"channel": "WS2", "host": "Mg", "guest": "Al", "share": 0.5, "nitrogen": 0.2}, "what": "one cell of amorphous Al₀.₅Mg₀.₅O₀.₉₁N₀.₂₃", "formula": "Al30Mg30N14O54", "method": "Quenched from the melt with the learned potential PET-MAD, which also gave the vibrations, and relaxed with its cell in r²SCAN (our DFT code). The gap with vibrations is from one snapshot, so its difference from the gap at rest is noisy. A gap is at Γ. It passes over one filled level for every 20 anions, and up to as many empty ones that are spread over fewer than ten atoms. The optical permittivity is from r²SCAN in VASP.", "check_against_measurements": {"summary": "This method failed its check, against 20 barriers for holes by photoemission on MoS₂ and WS₂ of one or more layers. A change of insulator was 1.31 eV off (root mean square), where 0.5 was allowed and predicting no change gives 1.28. The values were 1.0 eV off, and the worst, one each of TiO₂ and ZnO, 2.5 eV. Three changes of channel on silica were 0.95 eV off, against 0.57. Six conduction edges by internal photoemission were from 0.4 eV too low to 1.4 eV too high. These figures are from before hydrogen was tethered to the anions in the melt. The channel's gap, which the barrier for electrons subtracts, is unchecked, as are the density, the permittivity and the bonds.", "properties": {}}, "caveats": ["By our own rule, a cell is partly crystallised if its cations' strongest Bragg peak is over half a perfect crystal's. Glassy ones have 0.15 to 0.4 of it, and some lie between.", "The hybrid's gaps of these glasses can miss those of real films by about 2 eV either way. Silica's is 9.9 eV against a measured 8.9 (Afanas'ev and Stesmans, 2000)."], "quench_ps": 13.8, "partly_crystallised": false, "density_g_cm3": 2.829, "optical_permittivity_zz": 3.02, "gap_ev": {"r2scan": 2.977, "hse06": 3.817, "dielectric_dependent_pbe0": 5.215, "dielectric_dependent_pbe0_with_vibrations": 5.097}, "cations": {"Al": {"anions_around": 4.167, "median_bond_angstrom": 1.818}, "Mg": {"anions_around": 4.333, "median_bond_angstrom": 2.058}}, "largest_force_left_ev_angstrom": 0.033, "structure_from_learned_potential": {"lattice_angstrom": [[11.513, 0.0, 0.0], [0.0, 11.513, 0.0], [0.0, 0.0, 11.513]], "sites_fractional": [["O", 0.005, 0.6867, 0.9085], ["Mg", 0.1764, 0.6955, 0.2631], ["O", 0.766, 0.3918, 0.5752], ["Al", 0.6473, 0.2923, 0.5858], ["O", 0.1612, 0.1475, 0.8099], ["O", 0.803, 0.6651, 0.0319], ["O", 0.546, 0.6266, 0.4742], ["O", 0.6012, 0.6719, 0.9016], ["Al", 0.3751, 0.8781, 0.6585], ["Al", 0.6079, 0.9634, 0.7064], ["O", 0.0639, 0.2991, 0.1561], ["O", 0.3317, 0.6643, 0.3621], ["O", 0.4654, 0.026, 0.1268], ["O", 0.9355, 0.7262, 0.4279], ["Mg", 0.2299, 0.9584, 0.1069], ["O", 0.723, 0.8694, 0.4488], ["Al", 0.491, 0.4135, 0.0517], ["N", 0.7381, 0.1082, 0.0843], ["Al", 0.3557, 0.1072, 0.6441], ["Al", 0.3456, 0.6529, 0.5186], ["Al", 0.4085, 0.181, 0.1089], ["Mg", 0.1997, 0.3087, 0.0497], ["Mg", 0.49, 0.5783, 0.7941], ["Mg", 0.7268, 0.4622, 0.1875], ["Al", 0.5405, 0.7984, 0.8322], ["Al", 0.5748, 0.6981, 0.0622], ["O", 0.7675, 0.3776, 0.0313], ["Al", 0.7821, 0.1465, 0.7115], ["Mg", 0.0398, 0.8567, 0.9174], ["Al", 0.8562, 0.0638, 0.9936], ["O", 0.9724, 0.1675, 0.9923], ["O", 0.1723, 0.8408, 0.4034], ["O", 0.5936, 0.5331, 0.0884], ["N", 0.1788, 0.383, 0.8887], ["Al", 0.8754, 0.8753, 0.4242], ["O", 0.9873, 0.9307, 0.5171], ["O", 0.2558, 0.1432, 0.0899], ["O", 0.6605, 0.8447, 0.0648], ["O", 0.5593, 0.7341, 0.2203], ["Al", 0.9201, 0.648, 0.5578], ["Mg", 0.1473, 0.4993, 0.4947], ["O", 0.525, 0.3661, 0.5315], ["N", 0.382, 0.5386, 0.6309], ["O", 0.581, 0.9475, 0.86], ["Al", 0.6805, 0.2544, 0.0795], ["Al", 0.5248, 0.514, 0.5714], ["Mg", 0.9932, 0.1425, 0.8223], ["Al", 0.2136, 0.2874, 0.7694], ["O", 0.4726, 0.0072, 0.65], ["Mg", 0.1032, 0.7988, 0.5516], ["O", 0.4845, 0.4401, 0.3047], ["O", 0.0324, 0.9655, 0.7777], ["O", 0.0824, 0.5557, 0.3352], ["Mg", 0.0762, 0.3838, 0.2968], ["O", 0.6916, 0.296, 0.2362], ["Mg", 0.9958, 0.3507, 0.618], ["O", 0.4348, 0.7646, 0.019], ["O", 0.2422, 0.6297, 0.9016], ["Mg", 0.2648, 0.6322, 0.7282], ["Al", 0.2017, 0.2472, 0.4797], ["O", 0.9732, 0.5078, 0.553], ["Mg", 0.0797, 0.0449, 0.6199], ["Al", 0.3497, 0.3763, 0.2707], ["Mg", 0.5112, 0.2846, 0.838], ["O", 0.6339, 0.0283, 0.319], ["O", 0.2775, 0.825, 0.2063], ["Mg", 0.7594, 0.1314, 0.2598], ["O", 0.8116, 0.8062, 0.8305], ["Al", 0.942, 0.1743, 0.4806], ["O", 0.4648, 0.4493, 0.8997], ["O", 0.9611, 0.3125, 0.4184], ["N", 0.5296, 0.2554, 0.0221], ["N", 0.1721, 0.3356, 0.6173], ["O", 0.193, 0.6537, 0.5728], ["O", 0.8317, 0.5455, 0.7975], ["Mg", 0.5626, 0.2971, 0.358], ["O", 0.7728, 0.6351, 0.5799], ["N", 0.388, 0.7686, 0.7804], ["O", 0.9887, 0.4988, 0.0373], ["Al", 0.3208, 0.8296, 0.3731], ["Al", 0.189, 0.9949, 0.814], ["Mg", 0.941, 0.3387, 0.042], ["O", 0.8451, 0.0832, 0.4048], ["Al", 0.4878, 0.0557, 0.2837], ["O", 0.6488, 0.1894, 0.4745], ["O", 0.6553, 0.2406, 0.73], ["N", 0.211, 0.8986, 0.9402], ["O", 0.3761, 0.804, 0.5258], ["Mg", 0.6038, 0.0064, 0.02], ["Al", 0.3105, 0.773, 0.9229], ["Al", 0.9543, 0.6331, 0.301], ["O", 0.9738, 0.7322, 0.6716], ["Mg", 0.0967, 0.9841, 0.3727], ["O", 0.4401, 0.2034, 0.2663], ["Al", 0.7543, 0.5137, 0.6693], ["Al", 0.7884, 0.8142, 0.9843], ["Al", 0.9664, 0.8775, 0.1674], ["O", 0.596, 0.8108, 0.6861], ["O", 0.8287, 0.0783, 0.8409], ["N", 0.3413, 0.3965, 0.1117], ["Mg", 0.4371, 0.8496, 0.1692], ["Al", 0.7042, 0.0397, 0.4717], ["Mg", 0.3578, 0.3551, 0.5904], ["N", 0.0109, 0.7219, 0.1784], ["Al", 0.9533, 0.6423, 0.0545], ["N", 0.7333, 0.018, 0.6321], ["N", 0.2494, 0.9815, 0.6665], ["Mg", 0.0771, 0.1377, 0.1252], ["Mg", 0.8687, 0.9293, 0.7236], ["O", 0.4222, 0.9348, 0.3366], ["Al", 0.8975, 0.6854, 0.7978], ["Mg", 0.6474, 0.7459, 0.5417], ["O", 0.371, 0.2384, 0.7396], ["O", 0.0965, 0.1295, 0.4617], ["Mg", 0.0919, 0.5319, 0.9094], ["Mg", 0.7258, 0.5347, 0.9446], ["O", 0.8364, 0.5337, 0.2962], ["O", 0.609, 0.5101, 0.7001], ["Mg", 0.4921, 0.6078, 0.3144], ["Mg", 0.3068, 0.4814, 0.9522], ["Mg", 0.854, 0.4385, 0.4364], ["O", 0.337, 0.1848, 0.5166], ["N", 0.2338, 0.3642, 0.377], ["O", 0.0756, 0.9876, 0.2016], ["Mg", 0.6841, 0.8598, 0.2619], ["O", 0.8574, 0.89, 0.2725], ["N", 0.9085, 0.913, 0.0238], ["N", 0.9296, 0.1859, 0.646]]}, "structure_after_r2scan": {"lattice_angstrom": [[11.813, -0.078, -0.159], [-0.078, 11.283, 0.018], [-0.159, 0.018, 11.447]], "sites_fractional": [["O", 0.0045, 0.6836, 0.9107], ["Mg", 0.1717, 0.7005, 0.2706], ["O", 0.7552, 0.3967, 0.566], ["Al", 0.6424, 0.2916, 0.5821], ["O", 0.1566, 0.145, 0.794], ["O", 0.808, 0.6577, 0.0325], ["O", 0.5614, 0.6245, 0.4731], ["O", 0.6002, 0.6745, 0.9033], ["Al", 0.374, 0.8758, 0.6621], ["Al", 0.604, 0.9694, 0.7055], ["O", 0.0667, 0.2966, 0.1555], ["O", 0.3318, 0.6636, 0.3647], ["O", 0.4668, 0.0277, 0.125], ["O", 0.9329, 0.7278, 0.4282], ["Mg", 0.2284, 0.9565, 0.1077], ["O", 0.7278, 0.8702, 0.4476], ["Al", 0.4936, 0.4113, 0.0499], ["N", 0.7443, 0.1116, 0.0833], ["Al", 0.3482, 0.1047, 0.646], ["Al", 0.338, 0.6528, 0.521], ["Al", 0.4052, 0.1887, 0.1049], ["Mg", 0.1954, 0.3048, 0.0481], ["Mg", 0.4919, 0.5797, 0.7912], ["Mg", 0.73, 0.4697, 0.1823], ["Al", 0.5401, 0.8017, 0.8321], ["Al", 0.5717, 0.6995, 0.0636], ["O", 0.7695, 0.3815, 0.0295], ["Al", 0.7831, 0.1509, 0.7094], ["Mg", 0.0393, 0.8554, 0.9211], ["Al", 0.8566, 0.0646, 0.9928], ["O", 0.9745, 0.167, 0.9907], ["O", 0.1763, 0.8402, 0.407], ["O", 0.5929, 0.5329, 0.0873], ["N", 0.1752, 0.3813, 0.8845], ["Al", 0.8761, 0.8804, 0.4232], ["O", 0.9914, 0.9327, 0.5148], ["O", 0.2544, 0.1381, 0.089], ["O", 0.6657, 0.8412, 0.0645], ["O", 0.5579, 0.7361, 0.2212], ["Al", 0.9216, 0.65, 0.5594], ["Mg", 0.1428, 0.4988, 0.4962], ["O", 0.52, 0.3635, 0.5324], ["N", 0.3872, 0.5401, 0.6293], ["O", 0.5826, 0.9525, 0.8608], ["Al", 0.6825, 0.2571, 0.0769], ["Al", 0.5264, 0.5152, 0.5706], ["Mg", 0.9937, 0.142, 0.8221], ["Al", 0.2144, 0.2883, 0.7646], ["O", 0.4663, 0.0105, 0.6562], ["Mg", 0.1106, 0.8042, 0.5609], ["O", 0.4786, 0.4422, 0.3035], ["O", 0.0298, 0.9639, 0.7793], ["O", 0.0804, 0.5582, 0.3401], ["Mg", 0.0763, 0.3863, 0.2939], ["O", 0.6897, 0.3015, 0.2338], ["Mg", 0.0031, 0.3555, 0.6303], ["O", 0.4338, 0.7625, 0.0229], ["O", 0.2442, 0.6261, 0.9045], ["Mg", 0.2687, 0.6247, 0.7312], ["Al", 0.1987, 0.2495, 0.477], ["O", 0.9696, 0.506, 0.5533], ["Mg", 0.0778, 0.0505, 0.6235], ["Al", 0.3508, 0.3671, 0.2705], ["Mg", 0.5121, 0.2824, 0.8358], ["O", 0.6345, 0.0269, 0.313], ["O", 0.2776, 0.8251, 0.2087], ["Mg", 0.7591, 0.134, 0.26], ["O", 0.8118, 0.7992, 0.8298], ["Al", 0.9416, 0.1772, 0.4795], ["O", 0.4624, 0.4488, 0.8969], ["O", 0.9585, 0.3118, 0.4063], ["N", 0.534, 0.253, 0.0195], ["N", 0.1729, 0.3419, 0.6132], ["O", 0.1938, 0.652, 0.5771], ["O", 0.833, 0.538, 0.7985], ["Mg", 0.5648, 0.3031, 0.3529], ["O", 0.7798, 0.6449, 0.5921], ["N", 0.3894, 0.7666, 0.7843], ["O", 0.9988, 0.4953, 0.0426], ["Al", 0.3216, 0.8326, 0.3753], ["Al", 0.1855, 0.9893, 0.8119], ["Mg", 0.9391, 0.337, 0.0457], ["O", 0.8419, 0.0826, 0.4083], ["Al", 0.4906, 0.0571, 0.2811], ["O", 0.6455, 0.1888, 0.4692], ["O", 0.6573, 0.2422, 0.7285], ["N", 0.2102, 0.8947, 0.9399], ["O", 0.3763, 0.8044, 0.528], ["Mg", 0.605, 0.0102, 0.0229], ["Al", 0.3124, 0.7718, 0.9248], ["Al", 0.9551, 0.6351, 0.303], ["O", 0.9818, 0.7297, 0.6756], ["Mg", 0.0984, 0.9835, 0.3764], ["O", 0.439, 0.2055, 0.2663], ["Al", 0.752, 0.5143, 0.6684], ["Al", 0.7887, 0.8091, 0.9841], ["Al", 0.9635, 0.8778, 0.1683], ["O", 0.5906, 0.8133, 0.6855], ["O", 0.831, 0.0793, 0.8385], ["N", 0.3482, 0.3759, 0.1054], ["Mg", 0.434, 0.8491, 0.1726], ["Al", 0.704, 0.0388, 0.4699], ["Mg", 0.3576, 0.3559, 0.5859], ["N", 0.0111, 0.7229, 0.18], ["Al", 0.9551, 0.6384, 0.0559], ["N", 0.7292, 0.0191, 0.6321], ["N", 0.2453, 0.9723, 0.666], ["Mg", 0.0773, 0.1339, 0.1255], ["Mg", 0.8626, 0.931, 0.7302], ["O", 0.4228, 0.938, 0.3388], ["Al", 0.8997, 0.6814, 0.7958], ["Mg", 0.6535, 0.7491, 0.5453], ["O", 0.3665, 0.2381, 0.7414], ["O", 0.0921, 0.1331, 0.4638], ["Mg", 0.0957, 0.5332, 0.9139], ["Mg", 0.7237, 0.5356, 0.9388], ["O", 0.8396, 0.5343, 0.2942], ["O", 0.6111, 0.5116, 0.7024], ["Mg", 0.4898, 0.6116, 0.3197], ["Mg", 0.3094, 0.4729, 0.9478], ["Mg", 0.8532, 0.4339, 0.434], ["O", 0.3272, 0.1826, 0.5181], ["N", 0.2338, 0.3641, 0.3714], ["O", 0.0759, 0.9845, 0.2043], ["Mg", 0.6866, 0.8587, 0.2591], ["O", 0.8571, 0.892, 0.2702], ["N", 0.9082, 0.912, 0.0219], ["N", 0.9278, 0.1908, 0.6456]]}, "run_times": ["r²SCAN and HSE06 on the channel in our DFT code, 2 runs (3 to 12 atoms): 22 to 28 s each on 16 vCPUs (AMD EPYC, Intel Xeon).", "melt, quench and vibrations of the glass with PET-MAD, 6 runs (128 atoms): 2,380 to 2,779 s each on 4 vCPUs (AMD EPYC).", "r²SCAN relaxation of the glass in our DFT code, 6 runs (128 atoms): 133 to 356 s each on 16 vCPUs (AMD EPYC).", "levels of the glass in our DFT code, once with HSE06 and twice with dielectric-dependent PBE0, 6 runs (128 atoms): 205 to 365 s each on 16 vCPUs (AMD EPYC, Intel Xeon).", "melt and quench of the film with PET-MAD, 16 runs (157 atoms): 1,321 to 4,149 s each on 4 vCPUs (AMD EPYC, Intel Xeon).", "relaxation of the sheet on the film with PET-MAD and D3, 16 runs (193 atoms): 454 to 934 s each on 4 vCPUs (AMD EPYC, Intel Xeon).", "r²SCAN+rVV10 relaxation of the stack in our DFT code, 16 runs (193 atoms): 60 to 250 s each on 16 vCPUs (AMD EPYC, Intel Xeon)."]}